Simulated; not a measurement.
{"formula": "K2B2S5", "space_group": "Pnma", "property": "spin–orbit splittings at the band edges", "method": {"name": "r²SCAN with spin–orbit coupling", "program": "dft", "known_error": "In our tests on 11 semiconductors with no atom heavier than tellurium, r²SCAN's split-off energies were typically 5% under the measured ones (in Carrier and Wei, arXiv:cond-mat/0403409), while its gaps are usually too narrow, and its spin splittings have had only one test against measurement (Sakano et al., arXiv:1205.3005)."}, "notes": ["The bands, and so the gap, were made self-consistent with spin–orbit coupling, with no atom moved.", "The crystal has an inversion, which with time reversal keeps every level twofold, so no band's spins are split.", "Coordinates of k are in the reciprocal axes of the conventional cell.", "The remaining notes are on the crystal's structure and ground state.", "The gap in r²SCAN+rVV10 is typically 20 to 30% too narrow, by our tests."], "structure": {"cell": {"a": 12.921, "b": 8.085, "c": 8.423}, "sites": [["K", "8d", 0.1701, 0.0073, 0.0559], ["B", "4c", 0.0001, 0.25, 0.3092], ["B", "4c", 0.1035, 0.25, 0.6131], ["S", "4c", 0.1301, 0.25, 0.3983], ["S", "4c", 0.2011, 0.25, 0.759], ["S", "4c", 0.3927, 0.25, 0.0506], ["S", "4c", 0.4675, 0.25, 0.8301], ["S", "4c", 0.4777, 0.25, 0.3965]], "relaxed_in": "r²SCAN+rVV10", "starting_structure": "a guess, made by putting other elements into another crystal's structure, and relaxing or resizing it with learned potentials"}, "values": {"r²SCAN_gap_without_the_coupling_eV": 3.05, "r²SCAN_gap_with_the_coupling_eV": 3.05, "valence_top_at": "near k = (0, 0, 0.48)", "conduction_bottom_at": "near k = (0, 0, 0.48)", "valence_spin_splitting_meV": 0, "valence_spin_splitting_coefficient_α_eV_Å": 0, "conduction_spin_splitting_meV": 0, "conduction_spin_splitting_coefficient_α_eV_Å": 0}, "ground_state": {"method": "r²SCAN+rVV10", "program": "dft", "energy_above_hull_meV_per_atom": 9, "magnetic_order": "none"}, "notes_on_the_results": {"notes": ["Without the coupling, neither edge is a threefold level that lies clear of the other bands, so no split-off energy is given.", "The remaining notes are on the crystal's structure and ground state.", "An estimate puts this formula's other structure higher. It rests on a stored DFT result in the DFT code's r²SCAN, shifted by a fit to the scale of the DFT code's r²SCAN+rVV10. Only the shift depends on a structure that a learned potential relaxed."]}, "run_times": {"this_property": ["r²SCAN single point (36 atoms, 18 k-points): 44 s on 4 vCPUs (Intel Xeon).", "r²SCAN single point (36 atoms, 48 k-points): 15 s on 16 vCPUs (Intel Xeon).", "r²SCAN single point with band energies, 6 runs (36 atoms, 18 k-points): from 11 s (bands at 17 k-points) to 40 s (bands at 46 k-points) on 16 vCPUs (Intel Xeon), summing to 2.0 min.", "r²SCAN+SOC single point with band energies (36 atoms, 18 k-points, with a search for the band edges over many further k-points): 39 s on 16 vCPUs (Intel Xeon).", "Together these used 50 vCPU-minutes."]}}